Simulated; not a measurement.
{"reaction": "Mo(NEtMe)4 → Mo(NEtMe)3 + NEtMe", "what": "Loss of NEtMe from tetrakis(ethylmethylamido)molybdenum as a radical, in the gas", "ligands": {"NEtMe": "ethylmethylamido"}, "about": "Each species is calculated as one uncharged molecule in vacuum, in its lowest form found, whatever its form in a real solid, liquid or vapour. Molecules are chosen to fill series, and some have never been made.", "series": ["Loss of NEtMe from M(NEtMe)4 as a radical, in the gas", "Loss of X from MoX4 as a radical, in the gas", "Loss of NEtMe from Mo(NEtMe)ₙ as a radical, in the gas"], "method": {"program": "The DFT code, in Gaussian basis sets, with all electrons and scalar relativity (X2C).", "structures": "Shapes, conformers and spins were searched with the learned potential OrbMol-v2. The lowest few of each spin were then relaxed in PBE0-D3(BJ), which also gave the harmonic vibrations. That used x2c-TZVPPall on C and H, and the energies' basis on other atoms.", "energies": "Single points on those structures, each with a search for lower electronic states, in x2c-TZVPPall (quadruple zeta from K on) with added diffuse functions, and with no counterpoise correction. Open shells are unrestricted, and so is a singlet where that lowers it. Each species has the spin that is lowest in ωB97M-V, which is the main method. ωB97M(2) is a double hybrid. Its second-order term can fail badly for a partly filled d shell, above all in the first row.", "thermal_terms": "An ideal gas at 1 bar, of rigid rotors with PBE0-D3(BJ)'s unscaled harmonic vibrations. The entropy of modes under about 100 cm⁻¹ is damped by Grimme's formula. Only one conformer counts, so entropies and free energies of floppy molecules are rough. All the methods share these terms, and the spin–orbit shift.", "charges_and_bond_orders": "Intrinsic charges and spin populations come from the DFT code's own form of intrinsic atomic orbitals, and bond orders are Wiberg–Mayer indices in similar orbitals.", "spin_orbit_coupling": "Its shift is that of self-consistent two-component PBE0, in a triple-zeta basis with spin–orbit core potentials on heavy atoms. A light degenerate radical has its first-order lowering instead, and a free F, Cl or Br atom has its hydride's shift plus that lowering (an atom's from the DFT code's built-in PBE atom)."}, "check_against_measurements": "This reaction counts as unchecked, as the check had too few cases like it. On 30 measured transition metals' bond enthalpies (nearly all to F, Cl or methyl, and none of them to Zr or Hf), ωB97M-V is off by a mean of 18 kJ/mol (4.8%), and passes the marks that were set beforehand.", "check_of_the_search": "Of 139 random reactions that were searched again, with 2.5 times the effort and other random starts, 0 of 263 species and 2 of 32 saddles came out over 4 kJ/mol lower. The largest fall in a barrier was 41 kJ/mol (13%). The reaction enthalpies moved by a mean of 0.1 kJ/mol (0.04%). That leaves out 1 whose repeat hadn't ended.", "products_less_reactants": {"enthalpy_at_298_K_kJ_per_mol": {"ωB97M-V": 275.5, "PBE0-D3(BJ)": 259.0, "r²SCAN-D4": 254.6, "ωB97M(2)": 302.8}, "agreement": "The 4 values agree on its sign. They span 48 kJ/mol, or 18% of ωB97M-V's.", "its_parts_kJ_per_mol": {"ωB97M-V electronic energy": 289.2, "spin–orbit shift": 0.0, "PBE0-D3(BJ) zero-point energy": -15.9, "heating to 298 K": 2.2}, "PBE0-D3(BJ)_entropy_at_298_K_J_per_mol_K": 235, "ωB97M-V_Gibbs_energy_at_1_bar_kJ_per_mol": {"298 K": 206, "500 K": 157, "700 K": 109}, "D3(BJ)_dispersion's_part_of_PBE0's_value_kJ_per_mol": 32.3}, "the_broken_bond_in_PBE0-D3(BJ)": {"ligand": "NEtMe", "distances_Å": {"Mo–N": 1.934}, "bond_order": 0.99, "relaxed_force_constant_N_per_m": 341, "ligand's_intrinsic_charge_e": -0.28, "ligand's_Bader_charge_e": -0.47, "electronic_energy_to_part_the_unrelaxed_fragments_kJ_per_mol": 376, "their_relaxation_afterwards_kJ_per_mol": {"the rest": -95, "the ligand": -8}}, "ceilings_on_the_rate": {"method": "A rough ceiling, as no path was searched: the equilibrium constant, times the rate at which the two products would rejoin if every collision of hard spheres 5 Å across did so, and at most kT/h. A barrier to rejoining, a change of spin or the need to line up makes the real rate lower, perhaps by powers of ten. It's the forward rate alone, in the high-pressure limit, so a small molecule at a reactor's pressure can be far slower, and a surface far faster. The rates aren't checked against measurements, and an error of 10 kJ/mol changes one 8-fold at 300 °C. The methods share their entropies, whose error can be tenfold too, and isn't in the spread.", "200 °C": {"log10_of_the_rate_per_s": {"ωB97M-V": -8.3, "PBE0-D3(BJ)": -6.5, "r²SCAN-D4": -6.0, "ωB97M(2)": -11.3}, "spread_across_methods_in_powers_of_ten": 5.3, "in_ωB97M-V": {"set_by": "the products' parting", "ΔH_kJ_per_mol": 274, "log10_of_the_prefactor_of_exp(−ΔH/RT)_per_s": 21.9}}, "300 °C": {"log10_of_the_rate_per_s": {"ωB97M-V": -3.0, "PBE0-D3(BJ)": -1.5, "r²SCAN-D4": -1.1, "ωB97M(2)": -5.5}, "spread_across_methods_in_powers_of_ten": 4.4, "in_ωB97M-V": {"set_by": "the products' parting", "ΔH_kJ_per_mol": 273, "log10_of_the_prefactor_of_exp(−ΔH/RT)_per_s": 21.8}}, "400 °C": {"log10_of_the_rate_per_s": {"ωB97M-V": 0.7, "PBE0-D3(BJ)": 2.0, "r²SCAN-D4": 2.3, "ωB97M(2)": -1.4}, "spread_across_methods_in_powers_of_ten": 3.7, "in_ωB97M-V": {"set_by": "the products' parting", "ΔH_kJ_per_mol": 272, "log10_of_the_prefactor_of_exp(−ΔH/RT)_per_s": 21.8}}}, "species": [{"species": "Mo(NEtMe)4", "name": "tetrakis(ethylmethylamido)molybdenum", "formula": "C12H32MoN4", "spin": "singlet", "spins_tried": ["singlet", "triplet"], "starts_relaxed": {"by the learned potential": 118, "by DFT, until clearly higher": 4}, "in_PBE0-D3(BJ)": {"bonds_to_the_centre": [{"ligand": "NEtMe", "count": 4, "distances_Å": {"Mo–N": 1.934}, "bond_order": 0.99, "relaxed_force_constant_N_per_m": 341, "ligand's_intrinsic_charge_e": -0.28}], "angles_degrees": {"N–Mo–N": [107, 110, 111]}, "centre's_charge_e": {"intrinsic": 1.11, "Bader": 1.9}, "dipole_moment_D": 0.0, "highest_filled_level_eV": -3.94, "orbital_gap_eV": 3.57, "zero_point_energy_kJ_per_mol": 1156.5, "entropy_at_298_K_J_per_mol_K": 692, "strongest_harmonic_infrared_bands_[cm⁻¹,km/mol]": [[609, 163], [1012, 252], [2967, 149], [2976, 582], [3125, 239]], "atoms_Å": "Mo 0.000 0.000 0.000; C 2.932 -0.782 2.725; C 1.923 -1.412 1.776; N 1.732 -0.664 0.548; C 2.832 -0.800 -0.380; H 2.621 0.228 2.998; H 3.923 -0.720 2.273; H 3.022 -1.372 3.639; H 0.956 -1.484 2.284; H 2.234 -2.442 1.546; H 3.057 -1.855 -0.597; H 2.588 -0.305 -1.321; H 3.753 -0.341 0.001; C -0.522 0.925 3.936; C -0.361 1.504 2.538; N -0.990 0.708 1.503; C -2.431 0.823 1.488; H -0.013 1.551 4.673; H -0.095 -0.078 3.985; H -1.572 0.861 4.225; H -0.761 2.530 2.521; H 0.706 1.581 2.307; H -2.839 0.288 0.628; H -2.890 0.391 2.386; H -2.757 1.871 1.424; C -1.981 -1.929 -3.006; C -0.729 -1.932 -2.142; N -0.959 -1.486 -0.782; C -1.650 -2.464 0.029; H -2.413 -0.927 -3.049; H -1.748 -2.245 -4.025; H -2.740 -2.608 -2.614; H 0.015 -1.269 -2.594; H -0.290 -2.942 -2.141; H -1.143 -3.440 0.015; H -1.698 -2.123 1.065; H -2.682 -2.626 -0.307; C -0.429 1.786 -3.648; C -0.838 1.839 -2.184; N 0.215 1.442 -1.271; C 1.252 2.440 -1.128; H -0.111 0.777 -3.920; H -1.264 2.067 -4.293; H 0.396 2.468 -3.860; H -1.691 1.170 -2.030; H -1.188 2.854 -1.941; H 1.828 2.574 -2.052; H 1.956 2.138 -0.350; H 0.840 3.422 -0.853"}}, {"species": "Mo(NEtMe)3", "name": "tris(ethylmethylamido)molybdenum", "formula": "C9H24MoN3", "spin": "quartet", "⟨S²⟩_in_ωB97M-V": 3.764, "spins_tried": ["doublet", "quartet"], "electronic_energies_of_other_low_spins_over_this_one_kJ_per_mol": {"doublet": {"ωB97M-V": 49.4, "PBE0-D3(BJ)": 65.3, "r²SCAN-D4": 55.1, "ωB97M(2)": 39.9}}, "starts_relaxed": {"by the learned potential": 102, "by DFT, until clearly higher": 4}, "in_PBE0-D3(BJ)": {"bonds_to_the_centre": [{"ligand": "NEtMe", "count": 3, "distances_Å": {"Mo–N": 1.968}, "bond_order": 0.86, "relaxed_force_constant_N_per_m": 306, "ligand's_intrinsic_charge_e": -0.35}], "angles_degrees": {"N–Mo–N": [120]}, "centre's_charge_e": {"intrinsic": 1.06, "Bader": 1.59}, "centre's_intrinsic_spin_population": 3.05, "dipole_moment_D": 0.1, "highest_filled_level_eV": -5.3, "orbital_gap_eV": 4.55, "zero_point_energy_kJ_per_mol": 862.9, "entropy_at_298_K_J_per_mol_K": 613, "strongest_harmonic_infrared_bands_[cm⁻¹,km/mol]": [[899, 145], [1064, 208], [1254, 245], [2952, 293], [2966, 683]], "atoms_Å": "Mo 0.000 0.000 0.000; C -2.369 2.208 0.059; C -2.932 0.831 0.337; N -1.939 -0.214 0.262; C -2.522 -1.523 0.422; H -3.157 2.961 0.111; H -1.602 2.480 0.790; H -1.921 2.253 -0.937; H -3.735 0.621 -0.387; H -3.414 0.823 1.328; H -3.267 -1.736 -0.360; H -1.755 -2.300 0.368; H -3.029 -1.628 1.392; C 0.450 -1.770 -2.663; C 0.875 -0.339 -2.916; N 0.696 0.516 -1.767; C 1.087 1.876 -2.044; H -0.606 -1.822 -2.384; H 0.591 -2.376 -3.560; H 1.039 -2.220 -1.860; H 1.930 -0.323 -3.232; H 0.302 0.062 -3.767; H 0.499 2.311 -2.866; H 0.941 2.509 -1.165; H 2.148 1.946 -2.329; C 0.933 1.856 2.512; C 1.646 0.522 2.547; N 1.242 -0.367 1.484; C 1.904 -1.646 1.582; H 1.126 2.384 1.573; H -0.147 1.724 2.614; H 1.273 2.495 3.329; H 2.734 0.689 2.500; H 1.459 0.041 3.520; H 2.997 -1.545 1.518; H 1.588 -2.309 0.773; H 1.676 -2.151 2.532"}}, {"species": "NEtMe", "name": "ethylmethylaminyl radical", "formula": "C3H8N", "smiles": "CC[N]C", "spin": "doublet", "⟨S²⟩_in_ωB97M-V": 0.754}], "run_times": ["search over shapes, conformers and spins, with the learned potential OrbMol-v2, 3 runs (12 to 49 atoms): 22 to 2,900 s each on 4 vCPUs (AMD EPYC, Intel Xeon).", "PBE0-D3(BJ) relaxations and vibrations, in the DFT code (49 atoms): 1,262 s on 32 vCPUs (AMD EPYC).", "single points in four functionals, with PBE0's charges and bond orders, in the DFT code (49 atoms): 825 s on 32 vCPUs (AMD EPYC).", "PBE0-D3(BJ) relaxations and vibrations, in the DFT code (37 atoms): 2,911 s on 16 vCPUs (AMD EPYC).", "single points in four functionals, with PBE0's charges and bond orders, in the DFT code, 2 runs (37 atoms): 256 to 624 s each on 16 vCPUs (AMD EPYC).", "PBE0-D3(BJ) relaxations and vibrations, in the DFT code (12 atoms): 32 s on 4 vCPUs (AMD EPYC).", "single points in four functionals, with PBE0's charges and bond orders, in the DFT code (12 atoms): 47 s on 4 vCPUs (AMD EPYC).", "PBE0 single points without and with spin–orbit coupling, in the DFT code, 2 runs (37 to 49 atoms): 103 to 162 s each on 16 vCPUs (AMD EPYC).", "PBE0 single points without and with spin–orbit coupling, in the DFT code (12 atoms): 33 s on 4 vCPUs (AMD EPYC).", "PBE0-D3(BJ) single points of the two unrelaxed fragments, in the DFT code (37 atoms): 34 s on 16 vCPUs (AMD EPYC)."]}